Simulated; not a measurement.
{"what": "The least recoil energy that knocks Cl off a surface, as in sputtering and in the ion step of plasma atomic layer etching", "surface": "bare cubic TaN(100), then modified (added Cl: 2 in the cell, or 2.6 per nm²)", "kick": "It's given to the Cl atom, along the outward normal.", "series": "Other records change the material, its ending, the modifier, its coverage, the kicked atoms or the angle.", "method": "Born–Oppenheimer molecular dynamics in plane-wave PAW DFT, with r²SCAN in VASP, a cutoff of 400 eV and no dipole correction. It has a shifted 2×2 mesh, Gaussian smearing of 0.2 eV, whose free energy it follows, and the PAW files Cl, N and Ta_pv.", "search": "The kicked atoms are given one common velocity, and the rest start still, at 0 K. Velocity Verlet moves them on VASP's forces, with no thermostat and a time step that keeps each move under about 0.1 Å. As bonds stretch, the electrons are solved again from spin-polarised starts, and a lower state is taken. A trial near the threshold then goes back to about where that state became the lower. The energy that it still gains is added to the outward motion of the kicked atoms and their ligands. A trial ends once the leading atom has turned back, or has come clear, with whatever it carries, by 2.5 Å more than the covalent radii's sum and at least 4 Å, or by 0.8 Å less once it's over the whole slab and pulled by under 0.2 eV/Å. One that does neither in 1.6 ps or 700 steps, or that nears the slab's next image, counts as not leaving. One that is clear counts as leaving if it has energy to spare. That is its kinetic energy along the normal, less the binding that remains and the numerical drift of the total energy, of which a hot molecule, or one with atoms that weren't kicked, is charged only its rise's share. The binding comes from the slab and the fragment calculated apart, each neutral and as it stands. Kicks are tried until one that takes it off and one that doesn't lie within 6%. That assumes that a stronger kick never does less, which can fail where the atom runs into others or can take them with it. Where that seemed likely, a weaker kick was tried too.", "limits": "This is one site and one direction, and counts only the first flight. What leaves is taken to be neutral, and the electrons stay in their lowest state that was found. Their total spin is free to change, which a real flight may be too quick for, and would then cost more. There are no vibrations, which would spread the threshold, and no spin–orbit coupling, which would lower it for a heavy open-shell atom. It isn't the ion energy at which sputtering begins, since an ion passes on only part of its energy, and that has to be turned outwards.", "check_against_measurements": "Three thresholds in r²SCAN were checked against electron-beam damage. A threshold's largest part is the energy to free an atom, which was checked by 24 elements' cohesive energies, without zero-point or spin–orbit terms. In r²SCAN those are a mean of 0.36 eV (6%) off, and the differences between elements 0.51 eV (25%), of which 94% have the right sign. The three thresholds meet the marks that were set beforehand, and those differences miss theirs, of 20%. Neither check has a surface of this sort, so it's unchecked.", "slab": "Ta₃₂Cl₂N₃₂, over 77 Å². The slab was cut from the bulk crystal, with 4 atomic layers. The lowest 2 are held at the bulk's places. The modified layer is the lowest, in r²SCAN+rVV10 in our DFT code, of those that learned potentials proposed after 6,376 trial structures. A plasma leaves a layer that is less ordered, and often thicker. A search found a rearranged form of the unmodified surface that r²SCAN+rVV10 puts 0.93 eV a cell lower, which wasn't used. Its lattice is r²SCAN+rVV10's, from our DFT code. Its free atoms were relaxed in r²SCAN in VASP, to a largest force of 0.03 eV/Å.", "threshold_in_r²SCAN": {"eV": 4.5, "between_eV": [4.414, 4.657], "found": "where the spare energy vanishes, by interpolation", "the_Cl_leaves_just_above_it_as": "Cl", "ratio_to_the_frozen_removal_energy": 0.98}, "doubts": ["Some of these results are doubtful; see the notes after them."], "the_kicked_atoms": {"about": "In r²SCAN, before the kick. Bonds are judged by distance, up to 1.25 times the covalent radii's sum, but none is counted between a compound's cations, and only one for an H on a non-metal. Bader's charges scatter by about 0.1 e between like atoms.", "kicked_mass_Da": 35.5, "depth_of_the_Cl_under_the_highest_atom_Å": 0.0, "bonds_to_the_rest_Å": {"Cl–Ta": [2.4]}, "Bader_charges_e": {"the_kicked_Cl": -0.66, "mean_of_the_atoms_that_hold_it": {"Ta": 2.06}}}, "frozen_removal_energy": {"about": "The energy to take the kicked atoms far away with every atom frozen, theirs and the slab's, as single points on the r²SCAN structure. The slab and the free atoms are each neutral, and each the lowest that a few starting spins led to. The other methods start from r²SCAN's electronic states, and only rVV10 has long-range dispersion. Nothing relaxes, so it's more than a desorption energy.", "eV": {"r²SCAN": 4.61, "r²SCAN+rVV10": 4.74, "PBEsol": 4.64, "RPBE": 4.18}, "the_methods": "agree that it costs energy", "spread_eV": 0.56, "spread_%_of_r²SCAN's": 12.2, "moments_in_r²SCAN_μB": {"free Cl": 1, "the slab that is left": 0.0}}, "trials_in_r²SCAN": [{"kick_eV": 4.414, "outcome": "Cl comes clear, but would fall back", "after_fs": 87, "steps_calculated": 35, "highest_rise_Å": 2.8, "kinetic_energy_along_the_normal_eV": 0.95, "binding_that_remains_eV": 1.02, "spare_eV": -0.08, "gained_by_changes_of_spin_state_eV": 0.01, "drift_of_the_total_energy_%_of_the_kick": 0.1}, {"kick_eV": 4.657, "outcome": "Cl leaves", "after_fs": 82, "steps_calculated": 34, "highest_rise_Å": 2.85, "kinetic_energy_along_the_normal_eV": 1.23, "binding_that_remains_eV": 1.03, "spare_eV": 0.14, "gained_by_changes_of_spin_state_eV": 0.02, "drift_of_the_total_energy_%_of_the_kick": 1.3}, {"kick_eV": 6.755, "outcome": "Cl leaves", "after_fs": 58, "steps_calculated": 32, "highest_rise_Å": 2.85, "kinetic_energy_along_the_normal_eV": 3.26, "binding_that_remains_eV": 1.04, "spare_eV": 2.21, "gained_by_changes_of_spin_state_eV": 0.01, "drift_of_the_total_energy_%_of_the_kick": 0.2}], "the_slowest_flight_that_left": {"about": "In r²SCAN, after the kick of 4.657 eV. The rise, the kinetic energy and the pull are along the normal, for the centre of mass of the kicked atoms with any ligands that hung on them, less any that have broken away. Their moment is that within the PAW spheres, which hold only part of it.", "columns": ["fs", "rise_Å", "kinetic_energy_eV", "the_cell's_potential_energy_eV", "pull_back_eV_per_Å", "moment_μB"], "rows": [[10.4, 0.51, 3.91, 0.75, 2.12, 0.0], [22.91, 1.04, 2.83, 1.82, 1.85, 0.0], [37.71, 1.57, 2.03, 2.61, 1.22, 0.0], [51.62, 2.01, 1.6, 3.05, 0.77, 0.12], [71.27, 2.56, 1.33, 3.34, 0.43, 0.0]], "hardest_pull_eV_per_Å": 2.14, "at_a_rise_of_Å": 0.6, "as_Cl_comes_clear": {"angle_from_the_normal_deg": 2, "kinetic_energy_of_its_sideways_motion_eV": 0.0, "kinetic_energy_of_the_slab_eV": 0.1, "largest_move_of_an_atom_of_the_slab_Å": 0.12}}, "least_energy_of_a_particle_that_could_give_the_kick": {"about": "By the kinematics of one elastic head-on collision, from the r²SCAN threshold. They hold only for one direct hit from behind the atom, as by an electron that has crossed a thin foil, and aren't thresholds for a plasma's ions.", "an_ion_eV": {"He": 12.3, "Ne": 4.87, "Ar": 4.52, "Kr": 5.39, "Xe": 6.72}, "an_electron_keV": 68.2}, "tests_of_the_method": {"The frozen removal energy in r²SCAN on a shifted 4×4 mesh": {"eV": 4.54, "difference_eV": -0.08, "difference_%": -1.6}}, "structure": {"about": "In Å, with atoms counted from 0.", "cell": [[8.774, 0.0, 0.0], [0.0, 8.774, 0.0], [0.0, 0.0, 23.0]], "symbols": ["Ta", "Ta", "Ta", "Ta", "Ta", "Ta", "Ta", "Ta", "N", "N", "N", "N", "N", "N", "N", "N", "Ta", "Ta", "Ta", "Ta", "Ta", "Ta", "Ta", "Ta", "N", "N", "N", "N", "N", "N", "N", "N", "Ta", "Ta", "Ta", "Ta", "N", "N", "N", "N", "Ta", "Ta", "Ta", "Ta", "N", "N", "N", "N", "Cl", "Ta", "Ta", "Ta", "Ta", "N", "N", "N", "N", "Ta", "Ta", "Ta", "Ta", "N", "N", "N", "N", "Cl"], "positions": [[2.194, 4.387, 2.0], [4.387, 6.581, 2.0], [2.194, 0.0, 2.0], [4.387, 2.194, 2.0], [6.581, 4.387, 2.0], [0.0, 6.581, 2.0], [6.581, 0.0, 2.0], [0.0, 2.194, 2.0], [4.387, 4.387, 2.0], [6.581, 6.581, 2.0], [4.387, 0.0, 2.0], [6.581, 2.194, 2.0], [0.0, 4.387, 2.0], [2.194, 6.581, 2.0], [0.0, 0.0, 2.0], [2.194, 2.194, 2.0], [4.387, 4.387, 4.194], [6.581, 6.581, 4.194], [4.387, 0.0, 4.194], [6.581, 2.194, 4.194], [0.0, 4.387, 4.194], [2.194, 6.581, 4.194], [0.0, 0.0, 4.194], [2.194, 2.194, 4.194], [6.581, 4.387, 4.194], [0.0, 6.581, 4.194], [6.581, 0.0, 4.194], [0.0, 2.194, 4.194], [2.194, 4.387, 4.194], [4.387, 6.581, 4.194], [2.194, 0.0, 4.194], [4.387, 2.194, 4.194], [6.481, 4.53, 6.401], [0.145, 6.45, 6.401], [6.474, 0.119, 6.516], [0.139, 2.103, 6.504], [-0.119, 4.275, 6.456], [2.34, 6.728, 6.416], [-0.109, -0.127, 6.393], [2.357, 2.339, 6.412], [0.145, 4.364, 8.668], [2.206, 6.48, 8.472], [-0.03, 0.052, 8.448], [2.146, 2.238, 8.469], [2.293, 4.352, 8.869], [4.364, 6.583, 8.785], [2.19, 0.008, 8.58], [4.395, 2.208, 8.6], [-0.061, 4.498, 11.055], [10.869, 0.143, 6.401], [4.532, 2.063, 6.401], [10.861, -4.269, 6.515], [4.526, -2.284, 6.504], [4.268, -0.112, 6.456], [6.727, 2.341, 6.417], [4.278, -4.514, 6.393], [6.744, -2.047, 6.412], [4.532, -0.023, 8.668], [6.594, 2.093, 8.472], [4.357, -4.335, 8.448], [6.533, -2.149, 8.469], [6.68, -0.035, 8.869], [8.751, 2.196, 8.785], [6.576, -4.38, 8.58], [8.782, -2.179, 8.599], [4.326, 0.112, 11.056]], "held_atoms": [0, 1, 2, 3, 4, 5, 6, 7, 8, 9, 10, 11, 12, 13, 14, 15, 16, 17, 18, 19, 20, 21, 22, 23, 24, 25, 26, 27, 28, 29, 30, 31], "kicked_atoms": [48], "direction_of_the_kick": [0, 0, 1], "moves_of_over_0.2_Å_by_the_end_of_the_trial_at_4.657_eV": {"Cl 48": [0.06, -0.02, 2.85]}}, "notes_on_the_results": {"doubts": ["At 4.414 eV much binding remained where the trajectory stopped, 1.02 eV (23% of the kick). That usually means that the fragment still shares charge with the slab, which r²SCAN exaggerates. Any further loss to the slab is neglected.", "At 4.657 eV much binding remained where the trajectory stopped, 1.03 eV (22% of the kick). That usually means that the fragment still shares charge with the slab, which r²SCAN exaggerates. Any further loss to the slab is neglected."]}, "run_times": ["r²SCAN relaxation in VASP (66 atoms): 1,640 s on 32 vCPUs (AMD EPYC).", "single point in VASP (r²SCAN), 7 runs (65 to 66 atoms): 387 to 2,090 s each on 32 vCPUs (AMD EPYC, Intel Xeon).", "single points of a free atom or molecule in VASP, in several spin states (r²SCAN) (1 atoms): 31 s on 16 vCPUs (AMD EPYC).", "a leg of a r²SCAN trajectory in VASP, 5 runs (66 atoms): 3,117 to 4,610 s each on 32 vCPUs (AMD EPYC, Intel Xeon).", "single points in VASP (r²SCAN, r²SCAN+rVV10, PBEsol, RPBE), 2 runs (65 to 66 atoms): 326 to 413 s each on 32 vCPUs (AMD EPYC, Intel Xeon).", "single points of a free atom or molecule in VASP, in several spin states (r²SCAN, r²SCAN+rVV10, PBEsol, RPBE) (1 atoms): 41 s on 16 vCPUs (AMD EPYC).", "r²SCAN single point in VASP, with Bader's charges by critic2 (66 atoms): 402 s on 32 vCPUs (Intel Xeon)."]}